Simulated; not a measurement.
{"series": "Selective deposition: MoO₂Cl₂ [dichlorodioxomolybdenum], after EtOH [ethanol], on two surfaces. The first is bare Mo(110), and the second is each member in turn", "what_changes": "the second surface", "about": "These values are gathered from the members' own records, and the series may have further members that aren't given here. A pair of members is compared in the methods that have both. The methods disagree on it if two put it in opposite orders, each by more than any stated margin, and it's otherwise too close to tell if one is within that margin. Signs are counted likewise. A percentage is null where the mean size is within the margin. Agreement between methods doesn't show that they're right.", "quantities": [{"quantity": "the inhibitor's binding energy on the first clean surface less that on the second, in eV, which is negative where the first binds it more strongly", "methods_and_checks": ["Plane-wave PAW DFT, on periodic slabs. Learned potentials quenched any glass and proposed the poses and paths, and r²SCAN+rVV10 refined the lowest, so it gives the structures, bond lengths and charges. The other functionals' energies are single points on those structures, with hybrids only where the slab has a gap. A lower pose or path may exist, and only a few sorts of first reaction were searched. This method's transition states missed our check against measurements: r²SCAN+rVV10 put 18 of 19, mostly of small molecules on silicon and metals, lower against the gas than experiments do, and was off by 0.38 eV on average (76% of their mean size, or 3.7 decades in a rate at 250 °C), and rev-vdW-DF2 by 0.30 eV (59%). A second check judged r²SCAN+rVV10's mean errors by pass marks that we fixed beforehand. Its measurements are mostly of small molecules, and its desorptions mostly of weakly bound ones, near 200 K. The 55 free-energy barriers to desorption from metals were 22% off, mostly too high, which passes, but is no better than guessing one value for all (rev-vdW-DF2 was 30% off, mostly too low, and misses). Without Au and Ag r²SCAN+rVV10's error is 32%, which would miss. The 31 on bare oxides and graphite were 18% off, which passes (rev-vdW-DF2 was 29% off, and misses). The 20 prefactors of desorption were 1.5 decades off, mostly too high, which only just passes, but is no better than guessing one value for all. The 16 free-energy barriers to a first reaction on metals were 26% off, mostly too low, which misses (rev-vdW-DF2 was 26% off, mostly too low, and misses). The 14 free-energy barriers to a layer's decomposition on metals were 51% off, mostly too high, which misses, and is no better than guessing one value for all (rev-vdW-DF2 was 50% off, and misses). The worst was four times too high, in a perfect layer that left its fragments no free site, and 3 more layers gave no value. The 10 chances that a precursor reacts at a collision were 4.2 decades off, too high in 8, which misses, and is no better than guessing one value for all (rev-vdW-DF2 was 4.0 decades off, too high in 8, and misses). About half of those references are our estimates from the dose that saturates a face, whereas the calculation is for its best site. The 12 chances that H₂ or CH₄ reacts at a collision with a metal were 1.6 decades off, too high in 12, which passes (rev-vdW-DF2 was 1.0 decades off, too high in 10, and passes). The 43 full layers' densities were 27% off, which misses. On metals the outcome was right for 42 of 43 molecules that react on heating, and 18 of 27 that leave whole, which misses. Another 5 of its slowest cases hadn't ended. No rate was checked for a precursor of Mo, Ru or Hf, on a native oxide, or for any precursor on a layer. These are calculated steps on ideal slabs, and no forecast of whether or where a film grows, even where the methods agree. A rule that we built on such steps called 22 of 50 published cases of selective deposition rightly (44%), where always saying “no selectivity” gets 25."], "members": [{"member": "AlN(0001), with NH₂ on three in four of the top Al atoms and NH₃ on the rest", "r²SCAN+rVV10": -0.6, "rev-vdW-DF2": -0.51, "optB88-vdW": -0.45}, {"member": "amorphous HfO₂ with 6.7 OH per nm²", "r²SCAN+rVV10": 0.12, "rev-vdW-DF2": 0.12, "optB88-vdW": 0.24}, {"member": "amorphous SiO₂ with 4.1 OH per nm²", "r²SCAN+rVV10": -0.09, "rev-vdW-DF2": 0.05, "optB88-vdW": 0.15}, {"member": "amorphous Ta₂O₅ with 4.7 OH per nm²", "r²SCAN+rVV10": 0.12, "rev-vdW-DF2": 0.13, "optB88-vdW": 0.28}, {"member": "amorphous TiO₂ with 4.1 OH per nm²", "r²SCAN+rVV10": 0.16, "rev-vdW-DF2": 0.15, "optB88-vdW": 0.2}, {"member": "hydroxylated monoclinic ZrO₂(-111), with 4.5 bridging OH per nm²", "note": "Its binding on ZrO₂ has these doubts. The face has rearranged under the bound molecule, in that 1 of its Zr–O bonds parted. The binding includes that, and no barrier to it was searched for.", "r²SCAN+rVV10": 0.29, "rev-vdW-DF2": 0.31, "optB88-vdW": 0.37}], "agreement": {"margin": 0.05, "all methods": {"on_each_member's_sign": {"agree": 5, "disagree": 1}, "on_each_pair's_order": {"agree": 11, "disagree": 0, "too_close_to_tell": 4}}, "rev-vdW-DF2 against r²SCAN+rVV10": {"on_each_member's_sign": {"agree": 5, "disagree": 0, "too_close_to_tell": 1}, "on_each_pair's_order": {"agree": 12, "disagree": 0, "too_close_to_tell": 3}, "mean_difference": 0.0417, "mean_absolute_difference_as_percent_of_the_mean_size": 19.6, "mean_absolute_difference_in_changes_between_members_as_percent_of_their_mean_size": 19.8}, "optB88-vdW against r²SCAN+rVV10": {"on_each_member's_sign": {"agree": 5, "disagree": 1}, "on_each_pair's_order": {"agree": 11, "disagree": 0, "too_close_to_tell": 4}, "mean_difference": 0.132, "mean_absolute_difference_as_percent_of_the_mean_size": 57.2, "mean_absolute_difference_in_changes_between_members_as_percent_of_their_mean_size": 24.4}}}]}